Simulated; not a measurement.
{"formula": "Y6GaAs2", "space_group": "P-62m", "property": "a calculation that gave no result", "of": {"calculation": "magnetocrystalline anisotropy", "settings": {"functional": "r2SCAN", "self-consistent": false}}, "method": {"name": "magnetocrystalline anisotropy, for the crystal as relaxed in r²SCAN+rVV10", "program": "dft"}, "notes": ["The remaining notes are on the crystal's structure and ground state.", "r²SCAN+rVV10 can give a metal moments that are too large, or that the real one lacks, and can choose the wrong order."], "structure": {"cell": {"a": 7.849, "c": 4.273}, "sites": [["Y", "3f", 0.4129, 0, 0], ["Y", "3g", 0.7481, 0, 0.5], ["Ga", "1a", 0, 0, 0], ["As", "2d", "1/3", "2/3", 0.5]], "relaxed_in": "r²SCAN+rVV10", "starting_structure": "a calculated one from the Alexandria database"}, "ground_state": {"method": "r²SCAN+rVV10", "program": "dft", "energy_above_hull_meV_per_atom": 69, "magnetic_order": "ferromagnetic"}, "notes_on_the_results": {"notes": ["The anisotropy is not settled, since the spins' response to spin–orbit coupling could not be solved."]}, "run_times": {"this_calculation": ["r²SCAN single point with force-theorem magnetic anisotropy, stopped by an error (9 atoms, 225 k-points, spin-polarised): 55 s on 16 vCPUs (Intel Xeon)."]}}